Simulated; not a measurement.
{"film": "amorphous In–Ga–Zn oxide (In:Ga:Zn = 1:3:2)", "defect": "an oxygen vacancy", "method": "Plane-wave PAW DFT in VASP 6.6.1, with the potentials In_d, Ga_d_GW, Zn, O and H, at 450 eV, in a periodic amorphous cell of about 72 metal atoms, made self-consistent at the one k-point (¼, ¼, ¼). Each run begins with a rough one in PBEsol, which in a charged cell gives a BRMIX warning, as it starts from neutral atoms. Every run is a single point at a structure that r²SCAN relaxed in our DFT code, in a cell that a learned potential had quenched. A defect's structure is a minimum from a search about one site. It needn't be the lowest there, nor its charge the stable one. The cell has one defect for about 100 O, and a uniform background cancels any charge. Its O are matched to the perfect film's by the least movement, which also names any vacant site, and a distance from the defect is from the nearest of that site and its H. r²SCAN and LAK are meta-GGAs, and HSE06 is a screened hybrid. A quadrupole coupling, as NMR sees it, is C_Q = eQV_zz/h, where V_zz is the largest principal value in size of the electric field gradient at the nucleus, with the atoms at rest and no spin. η is that tensor's asymmetry, from 0 to 1, and near 1 the sign of C_Q means little. Q is 2.85783 for ²H, −25.58 for ¹⁷O, 772 for ¹¹⁵In, 107 for ⁷¹Ga and 122 for ⁶⁷Zn, in mb (Pyykkö, Mol. Phys. 116, 1328, 2018), the last good to 8%. The cores are frozen, so their polarisation is left out. The atoms described are any H, any hydroxyl's O, the nearest metal to any H on metal and, where electrons are trapped, the nearby metal or pair of metals whose spheres gain most s electrons in r²SCAN. Beside an H, those must also match the metals that hold the electrons in our DFT code. If that leaves no O or no metal, the most changed one is added, which is that within 4 Å whose 1s level the defect moves most, up or down. In, Ga and Zn count as bonded to O within 2.65, 2.35 and 2.5 Å, and to H within 2.45, 2.2 and 2.25, and H to O within 1.3.", "film's_making": "The film is modelled by 8 cubic, periodic and stoichiometric cells of 168 atoms, with no surface and no hydrogen of their own. A learned potential cooled each from a melt, at 10 K/ps from 1,900 to 700 K, at no pressure. r²SCAN relaxed the cells to zero pressure, though a cube keeps a shear stress of about 1 GPa, and aged them: it put a vacancy (neutral, and +2) or a proton at each O, or a hydride beside each metal atom, relaxed, undid that and relaxed again, and kept any form that was over 0.04 eV lower with no O–O or metal–metal bond. A wider search can still find lower ones. A sputtered or ALD film isn't made so, and its structure may differ.", "known_errors": "Against PySCF's r²SCAN with all electrons in 11 small molecules, the gradients at In, Ga and Zn were on average 10 to 12% too small with the usual potentials, and 2 to 4% with semicore ones, which free the next s and p shells. With either they were about 4% too small at O, and 3% too large at H. In four cells of amorphous InGaZnO₄, semicore potentials raised In's by 10%, Ga's by 9% and Zn's by 4%. No value here is corrected for that. In five defects' cells with the usual potentials, a cutoff of 600 eV or four k-points moved an element's in r²SCAN by under 1% on average. No larger cell was tried, and no second code has repeated a film.", "lab_check": "Against seven measured couplings of Zn, Ga and O in crystalline oxides and hydroxides, r²SCAN's median miss was 20%, which misses our bar of 15%, LAK's 20% and HSE06's 18%. r²SCAN's were 20 to 26% too small at three Ga, 43% at the one Zn, and up to 17% too large at three O. With semicore potentials, which we tried afterwards, its median miss was 18%. We found none at In or H, or in a film.", "series": "Quadrupole couplings: oxygen vacancies in amorphous In–Ga–Zn oxide (In:Ga:Zn = 1:3:2)", "cell": {"name": "cell 2, site 142", "atoms_with_no_defect": "In12 Ga36 Zn24 O96", "side_Å": 12.81, "film's_density_g/cm³": 5.48}, "charge": "+2", "metals_about_the_vacant_site_in_the_perfect_film": "InGa2", "atoms_within_4_Å_of_the_defect_or_described_below,_by_their_numbers_in_this_cell,_xyz_in_Å": "the vacant site: 0.00 0.00 0.00; Ga 22: 1.66 1.29 0.52; O 155: 2.18 -0.10 -0.54; O 105: 0.11 2.30 0.17; In 11: -0.39 -0.22 -2.61; O 75: -2.41 -1.14 0.40; Ga 42: -1.81 -1.08 2.13; O 98: -1.30 0.65 2.64; O 81: 1.90 0.81 2.29; O 136: 0.48 1.71 -2.56; O 109: -2.24 0.84 -2.00; O 90: 1.84 -2.51 1.10; O 89: 1.24 -1.50 -2.70; Zn 67: -1.86 -2.55 -1.13; In 8: -1.19 2.70 1.79; Ga 12: 2.91 -1.84 -0.33; O 79: -0.63 -2.37 2.48; Ga 45: -0.11 3.15 -1.52; In 1: -3.49 0.63 -0.25; O 141: -0.37 -3.68 -0.38; Ga 16: 0.32 -3.50 1.38; O 143: 2.93 2.49 -0.17; O 128: -1.87 -1.70 -2.99; O 159: -3.04 2.28 1.04; Zn 56: 0.42 0.84 3.84", "about_this_form": ["The film doesn't go back once this defect is undone, so its changes include a lasting rearrangement."], "nuclei": [{"nucleus": "¹⁷O of atom 136", "is": "the most changed O within 4 Å", "neighbours_(and_how_many_O_each_metal_has)": "Ga at 1.85 Å (4 O), Ga at 1.88 Å (4 O), In at 2.12 Å (5 O)", "from_the_defect_Å": 3.12, "in_the_perfect_film": "Ga at 1.82 Å (4 O), Zn at 1.97 Å (4 O), In at 2.09 Å (5 O)", "moved_from_there_Å": 0.25, "in_the_perfect_film_in_r²SCAN": {"C_Q_MHz": 5.32, "η": 0.1}, "C_Q_MHz": {"r²SCAN": 4.0, "LAK": 3.73, "HSE06": 4.19}, "η": {"r²SCAN": 0.17, "LAK": 0.16, "HSE06": 0.18}}, {"nucleus": "⁷¹Ga of atom 42", "is": "the most changed metal within 4 Å", "neighbours": "O at 1.78, 1.83, 1.88 and 2.04 Å; nearest metal Ga at 2.85 Å", "from_the_defect_Å": 3.0, "in_the_perfect_film": "O at 1.82, 1.85, 1.86 and 1.86 Å; nearest metal Ga at 3.10 Å", "moved_from_there_Å": 1.15, "in_the_perfect_film_in_r²SCAN": {"C_Q_MHz": 13.2, "η": 0.95}, "C_Q_MHz": {"r²SCAN": 31.5, "LAK": 31.8, "HSE06": 32.7}, "η": {"r²SCAN": 0.28, "LAK": 0.28, "HSE06": 0.28}}], "other_atoms_within_4_Å": {"columns": "the atom (and its neighbours), its distance from the defect in Å, C_Q in MHz in the perfect film in r²SCAN, the same here in r²SCAN, LAK and HSE06, and η here in r²SCAN", "rows": ["Ga 22 (4 O) 2.16 19.5 13.6 13.6 14.2 0.30", "O 155 (InGa2) 2.25 5.04 4.55 4.28 4.79 0.91", "O 105 (InGa2, was InGaZn) 2.31 4.90 5.46 5.04 5.73 0.49", "In 11 (5 O) 2.65 239 437 430 462 0.11", "O 75 (InGaZn2) 2.69 1.81 -3.16 -3.01 -3.27 0.58", "O 98 (InGa2Zn) 3.02 -3.23 -2.76 -2.62 -2.87 0.74", "O 81 (Ga2Zn2, was Ga2Zn) 3.08 4.45 4.50 4.28 4.63 0.84", "O 109 (In3Zn) 3.12 -2.17 -2.77 2.60 -2.93 0.93", "O 90 (Ga3) 3.30 5.20 5.19 4.76 5.43 0.28", "O 89 (InZn2) 3.33 6.01 5.54 5.33 5.71 0.51", "Zn 67 (4 O) 3.35 15.8 19.2 19.5 19.5 0.49", "In 8 (5 O) 3.45 -226 239 236 254 0.77", "Ga 12 (5 O, was 4 O) 3.46 15.2 12.4 12.5 12.8 0.29", "O 79 (InGa2) 3.49 6.05 5.58 5.15 5.82 0.59", "Ga 45 (4 O) 3.50 -13.0 14.9 14.9 15.6 0.58", "In 1 (6 O) 3.55 117 125 124 132 0.44", "O 141 (Ga2Zn) 3.72 5.44 5.11 4.84 5.26 0.29", "Ga 16 (4 O) 3.78 -14.8 -7.2 -7.2 -7.7 0.61", "O 143 (InGa2Zn, was InGaZn) 3.85 -2.56 2.21 2.12 2.29 0.99", "O 128 (In2GaZn) 3.91 -3.17 -2.82 -2.73 -2.82 0.32", "O 159 (In2Ga) 3.94 5.86 5.61 5.20 5.86 0.36", "Zn 56 (5 O) 3.95 -29.6 -25.5 -26.0 -26.5 0.58"]}, "run_times": ["r²SCAN ground state, with core levels and field gradients, in VASP, 2 runs (167 to 168 atoms): 660 to 742 s each on 16 vCPUs (AMD EPYC).", "LAK ground state, with core levels and field gradients, in VASP (167 atoms): 820 s on 16 vCPUs (AMD EPYC).", "HSE06 ground state, with core levels and field gradients, in VASP (167 atoms): 3,182 s on 16 vCPUs (AMD EPYC)."]}